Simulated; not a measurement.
{"formula": "CaGeSeO6", "space_group": "P312", "property": "phonon spectrum", "method": {"name": "harmonic phonons by finite displacements in r²SCAN", "program": "The DFT code for the forces and phonopy 4.13 for the interpolation, with our own scripts for the force constants and sums", "known_error": "In our tests of r²SCAN on insulators without moments, the highest optical frequency at Γ, without any longitudinal shift, was typically 1.3% from the measured one (91 crystals) and the entropy at 298 K 1.2% (62), with nine in ten within about 6 and 4%, but one soft polar mode was 30% too low."}, "notes": ["The force constants are from frozen waves at 4 distinct wavevectors, on a superlattice that is at least 9 Å across.", "The LO–TO splitting is from Born charges and ε∞ found by perturbation theory with r²SCAN.", "The optical frequencies at Γ are without the shift of the longitudinal modes.", "On a superlattice under 10 Å across the displacements may be off by 5% or more, since it has few of the long waves on which they rest.", "The sums over the modes are given whether or not the crystal survives to each temperature, and leave out anharmonicity and thermal expansion.", "An instability between the calculated wavevectors could be missed, as could a weak one to a uniform strain.", "The Debye temperature is that of a Debye spectrum with the same mean frequency, and can lie far from the usual one, which rests on the sound waves.", "The dispersion's lines are in the reciprocal axes of the conventional cell, and run from Γ up to the wave that doubles the primitive cell. A point with * is interpolated, which is least sure for the lowest branches, and can make a real mode imaginary. At ζ = 0 the longitudinal modes have their shift for that direction. On a superlattice under 10 Å across, a low mode with * can be off by half or more, as one was in our test of HfVGe.", "The remaining notes are on the crystal's structure and ground state.", "The gap in r²SCAN is typically 20 to 30% too narrow, by our tests."], "structure": {"cell": {"a": 4.871, "c": 5.08}, "sites": [["Ca", "1a", 0, 0, 0], ["Ge", "1d", "1/3", "2/3", 0.5], ["Se", "1f", "2/3", "1/3", 0.5], ["O", "6l", 0.3824, 0.0131, 0.7028]], "relaxed_in": "r²SCAN", "starting_structure": "a calculated one from the Open Quantum Materials Database"}, "values": {"has_imaginary_modes": false, "highest_frequency_cm-1": 769, "optical_frequencies_at_gamma_cm-1": [193, 193, 193, 216, 267, 267, 344, 344, 348, 380, 408, 408, 509, 509, 526, 526, 594, 594, 621, 649, 686, 730, 740, 740], "highest_longitudinal_frequency_at_gamma_cm-1": 769, "frequencies_at_zone_boundary_cm-1": {"A": [78, 78, 126, 175, 175, 200, 253, 253, 296, 333, 348, 348, 370, 411, 411, 500, 500, 536, 536, 597, 597, 627, 683, 734, 737, 737, 766], "L": [90, 107, 160, 181, 203, 213, 253, 263, 276, 314, 320, 330, 340, 428, 451, 504, 511, 566, 608, 608, 636, 647, 650, 680, 726, 733, 750], "M": [93, 120, 155, 176, 185, 221, 263, 270, 292, 303, 304, 337, 346, 423, 439, 506, 511, 569, 600, 612, 617, 635, 675, 713, 733, 735, 738]}, "dispersion_cm-1": {"(ζ, 0, 0)": {"ζ = 0": [0, 0, 0, 193, 193, 210, 216, 267, 268, 344, 348, 380, 390, 408, 413, 509, 509, 526, 594, 594, 621, 649, 686, 729, 730, 740, 740], "ζ = 1/4*": [58, 86, 158, 158, 194, 203, 215, 268, 273, 326, 347, 357, 370, 417, 426, 507, 516, 541, 591, 611, 622, 634, 687, 715, 732, 739, 741], "ζ = 1/2": [93, 120, 155, 176, 185, 221, 263, 270, 292, 303, 304, 337, 346, 423, 439, 506, 511, 569, 600, 612, 617, 635, 675, 713, 733, 735, 738]}, "(ζ, ζ, 0)": {"ζ = 0": [0, 0, 0, 193, 193, 210, 216, 267, 268, 344, 348, 380, 390, 408, 413, 509, 509, 526, 594, 594, 621, 649, 686, 729, 730, 740, 740], "ζ = 1/3*": [131, 134, 166, 173, 174, 225, 251, 254, 270, 318, 320, 346, 359, 390, 447, 493, 533, 572, 586, 604, 611, 670, 679, 687, 729, 734, 745], "ζ = 1/2": [93, 120, 155, 176, 185, 221, 263, 270, 292, 303, 304, 337, 346, 423, 439, 506, 511, 569, 600, 612, 617, 635, 675, 713, 733, 735, 738]}, "(0, 0, ζ)": {"ζ = 0": [0, 0, 0, 193, 193, 195, 265, 267, 267, 344, 344, 369, 380, 408, 408, 509, 509, 526, 526, 594, 594, 621, 686, 730, 740, 740, 769], "ζ = 1/4*": [51, 54, 87, 183, 186, 198, 257, 262, 277, 343, 348, 355, 375, 408, 412, 502, 505, 528, 536, 594, 597, 624, 685, 732, 738, 739, 768], "ζ = 1/2": [78, 78, 126, 175, 175, 200, 253, 253, 296, 333, 348, 348, 370, 411, 411, 500, 500, 536, 536, 597, 597, 627, 683, 734, 737, 737, 766]}}, "density_of_states": {"bin_width_cm-1": 40, "percent_of_modes": [0, 1, 5, 4, 8, 6, 8, 5, 9, 3, 5, 2, 5, 5, 5, 10, 3, 5, 11, 0]}, "mean_frequency_cm-1": 427, "mean_frequency_by_element_cm-1": {"Ca": 208, "Ge": 289, "Se": 336, "O": 502}, "debye_temperature_of_the_mean_frequency_K": 819, "widest_gap_cm-1": 36, "branch_groups": [{"branches": 15, "range_cm-1": [0, 457], "kinetic_energy_percent": {"O": 48, "Ca": 20, "Ge": 18, "Se": 15}}, {"branches": 12, "range_cm-1": [493, 769], "kinetic_energy_percent": {"O": 90}}], "zero_point_energy_meV_per_atom": 79.4, "vibrational_free_energy_meV_per_atom": {"50 K": 79, "100 K": 78, "200 K": 72, "298 K": 59, "600 K": -12, "1000 K": -162}, "vibrational_entropy_J_per_K_mol_atoms": {"50 K": 0.7, "100 K": 3.1, "200 K": 9.3, "298 K": 15.4, "600 K": 29.6, "1000 K": 41.5}, "isochoric_heat_capacity_J_per_K_mol_atoms": {"50 K": 1.7, "100 K": 5.7, "200 K": 12.8, "298 K": 17.4, "600 K": 22.5, "1000 K": 24.0}, "isochoric_specific_heat_at_298_K_J_per_g_K": 0.544, "mean_on_site_force_constant_N_per_m": {"Ca": 116, "Ge": 471, "Se": 705, "O": 271}, "rms_displacement_along_one_axis_at_298_K_Å": {"Ca": 0.08, "Ge": 0.064, "Se": 0.059, "O": 0.077}, "rms_displacement_along_one_axis_at_0_K_Å": {"Ca": 0.048, "Ge": 0.034, "Se": 0.032, "O": 0.052}, "rms_displacement_by_axis_at_298_K_Å": {"Ca": {"c": 0.071, "perpendicular to c": 0.084}, "Ge": {"c": 0.075, "perpendicular to c": 0.057}, "Se": {"c": 0.068, "perpendicular to c": 0.055}, "O": {"c": 0.082, "perpendicular to c": 0.074}}}, "ground_state": {"method": "r²SCAN", "program": "dft", "energy_above_hull_meV_per_atom": 84, "magnetic_order": "none"}, "notes_on_the_results": {"notes": ["The zone's boundary is listed only where a wave doubles the cell. The softest mode there has 38% of its kinetic energy on O, 31% on Se and 30% on Ge, and moves the atoms mostly perpendicular to c."]}, "run_times": {"this_property": ["r²SCAN single point, 13 runs (9 atoms, 192 k-points): 11 to 17 s each on 4 vCPUs (AMD EPYC), summing to 3.4 min.", "r²SCAN single point, 34 runs (18 atoms, 96 k-points): 7 to 31 s each on 16 vCPUs, summing to 5.9 min.", "r²SCAN DFPT permittivity and Born charges with their ground state (9 atoms, 5×5×5 k-mesh, further k-points of its own for the field's response): 14 s on 4 vCPUs (AMD EPYC).", "phonopy, phonon spectrum and thermal properties from given force constants (9 atoms): 3 s on 4 vCPUs (AMD EPYC).", "phonopy, phonon density of states from given force constants (9 atoms): 2 s on 4 vCPUs (AMD EPYC).", "phonopy, phonon dispersion from given force constants (9 atoms): 3 s on 4 vCPUs (AMD EPYC).", "Together these used 1.8 vCPU-hours."]}}